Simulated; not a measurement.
{"formula": "CaYCuS3", "space_group": "Cmcm", "property": "refractive index and optical absorption", "method": {"name": "r²SCAN by independent particles, moved to HSE06's gap, without excitons, local fields, phonons or spin–orbit coupling", "program": "dft", "known_error": "In our tests on 54 crystals with direct gaps over 1.2 eV, it missed the refractive index measured below the gap by 3% on average, while Abbe numbers were about a quarter too high, and absorption near the edge was often only half the measured."}, "notes": ["The onsets share the error of HSE06's gap. In our tests on 80 compounds of Cu or Ag, HSE06 missed the measured gap by 0.35 eV on average, and was usually too narrow.", "Coordinates of k are in the reciprocal axes of the conventional cell.", "The remaining notes are on the crystal's structure and ground state.", "r²SCAN puts Cu's and Ag's filled d levels too high, so such a compound's gap is typically 0.6 to 1.1 eV too narrow, and can close."], "values": {"refractive_index_at_long_wavelengths": 2.46, "electronic_permittivity": 6.03, "refractive_index_at_589_nm": 2.61, "refractive_index_at_589_nm_by_polarisation": {"along a": 2.63, "along b": 2.57, "along c": 2.62}, "birefringence_at_long_wavelengths": 0.067, "birefringence_at_589_nm": 0.068, "abbe_number": null, "onset_of_direct_absorption_at_1_per_μm_eV": 2.88, "onset_above_band_gap_eV": 0.7, "onset_of_direct_absorption_at_10_per_μm_eV": 3.98, "direct_absorption_at_589_nm_per_μm": 0, "efficiency_of_an_ideal_solar_cell_0.5_μm_thick_by_direct_absorption_percent": 5.9}, "structure": {"cell": {"a": 3.844, "b": 12.569, "c": 10.254}, "sites": [["Ca", "4c", 0, 0.246, 0.25], ["Y", "4a", 0, 0, 0], ["Cu", "4c", 0, 0.5231, 0.25], ["S", "4c", 0, 0.9144, 0.25], ["S", "8f", 0, 0.3599, 0.5764]], "relaxed_in": "r²SCAN", "starting_structure": "a calculated one, made by putting other elements into a structure from the Materials Project or the Crystallography Open Database and relaxing it with the learned potential PET-OMat"}, "ground_state": {"method": "r²SCAN", "program": "dft", "energy_above_hull_meV_per_atom": 0, "magnetic_order": "none"}, "notes_on_the_results": {"notes": ["Every transition is moved up by 0.76 eV, which makes the least direct gap 2.46 eV, as in HSE06. The band gap in HSE06 is 2.18 eV, and without phonons nothing is absorbed between the two.", "The transition across r²SCAN's least direct gap, at the zone-boundary point k = (0, 1, 0), is forbidden or nearly so: its Kane energy 2|p|²/m is under 0.01 eV. The first transition at that point whose mean Kane energy is 1 eV or more lies 1.59 eV higher.", "Direct absorption that is under 1 per μm, but can still matter in a thick piece, begins at the least direct gap of 2.46 eV.", "Some polarisation reaches 1 per μm at 2.85 eV, and at 3.08 eV all of them do, a spread of 0.23 eV. By axis, it is first reached at 2.90 eV along a, 2.85 eV along b and 3.08 eV along c.", "Up to 9 eV, the mean ε₂, smoothed, has peaks of 11 at 4.6 eV and 7.7 at 8.1 eV.", "The mean index rises by 0.1419 from 656 to 486 nm, for an Abbe number of 11.3, which doesn't count, since the crystal absorbs at or near those wavelengths.", "Sunlight (AM1.5G) offers 10.9 mA/cm² above the band gap of 2.18 eV, of which a film 500 nm thick on a mirror, with no reflection at its front, absorbs 3.4 by direct transitions. With only the radiative loss of a perfect absorber with that gap, a film's efficiency would be 5.9%."]}, "run_times": {"this_property": ["HSE06 single point with band energies (12 atoms, 48 k-points, bands at 1 k-point): 24 s on 16 vCPUs (AMD EPYC).", "r²SCAN single point with independent-particle optics, 2 runs (12 atoms, 80 k-points): 20 s (1 k-point for the optics, 40 empty bands) and 6.0 min (68 empty bands) on 4 vCPUs (AMD EPYC).", "Together these used 32 vCPU-minutes."]}}